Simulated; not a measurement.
{"formula": "(NH3OH)C3H2O2N9", "space_group": "P1", "property": "band gap", "method": {"name": "HSE06, without phonons or spin–orbit coupling, but for the values that name the coupling", "program": "dft", "known_error": ""}, "notes": ["Coordinates of k are in the reciprocal axes of the conventional cell."], "structure": {"cell": {"a": 3.946, "b": 6.889, "c": 7.733, "alpha": 78.14, "beta": 78.09, "gamma": 80.63}, "sites": [["C", "1a", 0, 0, 0], ["C", "1a", 0.125, 0.4405, 0.6806], ["C", "1a", 0.7435, 0.3743, 0.9254], ["H", "1a", 0.3002, 0.7335, 0.9759], ["H", "1a", 0.5504, 0.0633, 0.5801], ["H", "1a", 0.6631, 0.9814, 0.3828], ["H", "1a", 0.8398, 0.8516, 0.5638], ["H", "1a", 0.9357, 0.2449, 0.4027], ["H", "1a", 0.9607, 0.7292, 0.1631], ["O", "1a", 0.0339, 0.1053, 0.4488], ["O", "1a", 0.3823, 0.7138, 0.4137], ["O", "1a", 0.8034, 0.4882, 0.3273], ["N", "1a", 0.0254, 0.2915, 0.8174], ["N", "1a", 0.0969, 0.8078, 0.052], ["N", "1a", 0.1686, 0.0986, 0.8484], ["N", "1a", 0.4095, 0.3938, 0.5588], ["N", "1a", 0.5246, 0.5387, 0.4323], ["N", "1a", 0.5912, 0.2672, 0.0787], ["N", "1a", 0.6672, 0.5664, 0.8575], ["N", "1a", 0.7181, 0.0835, 0.1182], ["N", "1a", 0.7508, 0.9935, 0.4971], ["N", "1a", 0.9019, 0.608, 0.7065]], "relaxed_in": "r²SCAN+rVV10", "starting_structure": "a measured one from the Crystallography Open Database"}, "values": {"band_gap_eV": 2.11, "gap_type": "indirect", "valence_top_at": "zone-boundary point k = (0.5, 0.5, 0.5)", "conduction_bottom_at": "zone-boundary point k = (0, 0.5, 0.5)", "least_direct_gap_eV": 2.43, "least_direct_gap_at": "zone-boundary point k = (0.5, 0.5, 0.5)", "band_gap_with_spin_orbit_eV": 2.11}, "ground_state": {"method": "r²SCAN+rVV10", "program": "dft", "energy_above_hull_meV_per_atom": 481, "band_gap_eV": 1.34, "magnetic_order": "none"}, "notes_on_the_results": {"notes": ["Spin–orbit coupling doesn't change the gap in r²SCAN on this structure, and so is taken not to change HSE06's."]}, "run_times": {"this_property": ["HSE06 single point with band energies (22 atoms, 84 k-points, bands at 6 k-points): 26 s on 16 vCPUs (AMD EPYC).", "r²SCAN single point, 2 runs (22 atoms): 19 s (54 k-points) and 41 s (240 k-points) on 4 vCPUs (Intel Xeon 6975P-C).", "r²SCAN single point with band energies, 2 runs (22 atoms, 54 k-points): 17 s (bands at 15 k-points) and 24 s (bands at 179 k-points) on 4 vCPUs.", "r²SCAN+SOC single point with band energies (22 atoms, 54 k-points, with a search for the band edges over many further k-points): 36 s on 16 vCPUs (AMD EPYC).", "Together these used 23 vCPU-minutes.", "Of these, the runs added for a study of the band edges with spin–orbit coupling (methods run: r²SCAN, r²SCAN+SOC) used 16 vCPU-minutes.", "A calculation may also rest on runs that weren't added for it."]}}